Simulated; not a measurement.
{"formula": "Cr3Fe4", "space_group": "I4/mmm", "property": "magnetocrystalline anisotropy and orbital moments", "method": {"name": "r²SCAN with spin–orbit coupling, in the projected form, by second variation, summed by tetrahedra", "program": "dft", "known_error": "On 20 ferromagnetic metals in our tests, given their measured structures and orders, it had the measured easy direction for 16 and the anisotropy constant within a factor of two for 10, but another order can reverse its sign. r²SCAN has no unique form for spins that can tilt. On 60 random magnets with small cells, in the DFT code but with smearing, older PAW data and coarser k-meshes, the spin–orbit part in its multicollinear form, which we trust less, differed from the projected form's by a median of 21%, and had the other sign for 6. In the projected form, second variation came within 10% of self-consistent runs for 56 of the 58 of those that had both."}, "notes": ["The anisotropy is for 0 K, and includes the dipolar energy. We haven't tested the orbital moments against measurements.", "The remaining notes are on the crystal's structure and ground state.", "r²SCAN puts the magnetic metals Cr, Fe and Co too low in energy beside many of their compounds, so one that has been made can seem unstable, most of all where that element is among its competing phases.", "r²SCAN can give a metal moments that are too large, or that the real one lacks, and can choose the wrong order."], "structure": {"cell": {"a": 2.919, "c": 20.065}, "sites": [["Cr", "2a", 0, 0, 0], ["Cr", "4e", 0, 0, 0.2864], ["Fe", "4e", 0, 0, 0.1392], ["Fe", "4e", 0, 0, 0.4284]], "relaxed_in": "r²SCAN", "starting_structure": "a calculated one from the Alexandria database"}, "values": {"anisotropy_constant_MJ_per_m3": -1.94, "anisotropy_energy_meV_per_magnetic_atom": -0.15, "easy_plane_at_right_angles_to": "c", "direction_is_clear_of_the_k_point_error": true, "orbital_moments_μB": {"spins along c": {"Cr1": -0.008, "Cr2": -0.008, "Fe1": 0.056, "Fe2": 0.05}, "spins along a": {"Cr1": -0.018, "Cr2": -0.01, "Fe1": 0.055, "Fe2": 0.048}}}, "ground_state": {"method": "r²SCAN", "program": "dft", "energy_above_hull_meV_per_atom": 164, "magnetic_order": "antiferromagnetic"}, "notes_on_the_results": {"notes": ["In the calculated order, spins are parallel out to 2.47 Å, and opposed in all of the Cr1–Fe2 pairs at 2.51 Å and in all of the Cr2–Cr2 pairs at 2.53 Å. An element's sites are numbered as they come in the structure. The real crystal's pattern can be another.", "Spin–orbit coupling is added to the collinear state by second variation. In r²SCAN the spin moments within atomic spheres are Cr1 ±2.20, Cr2 ±2.37, Fe1 ±2.77, Fe2 ±2.64 μB. The magnetic atoms are taken to be those of Cr1, Cr2, Fe1 and Fe2.", "The spins lie in the plane at right angles to c. Along c they cost 0.148 meV per magnetic atom more, so K = −1.94 MJ/m³, to within about 0.13 from the k-points and how they are summed.", "In meV per magnetic atom, the energy along a less that along c is made of −0.066 from spin–orbit coupling in second variation with smearing, −0.019 from removing the smearing and −0.063 from the dipolar fields between the atoms (without a sample's shape). Half the change in each element's spin–orbit energy is Cr −0.023, Fe −0.043. That splits what two elements cause together equally between them, and would add up to the first part if second order were exact.", "Orbital moments are means over a site's atoms, projected on orthogonalised (Löwdin) atomic orbitals, in second variation, and positive where parallel to the atom's spin.", "The dipolar part is summed over the spin density of the run without spin–orbit coupling. It leaves out each atom's field on itself, taking an atom to be all the points that lie nearest to it. With touching spheres as the atoms, it would be −0.061 meV per magnetic atom, in place of −0.063.", "In its projected form, r²SCAN sees the spin density only along the direction that is being tested, so a tilt of the spins away from that direction has no exchange field.", "The finest k-mesh has 6,534 points. The directions' energies are summed on it by tetrahedra, which have no smearing but converge more slowly with the k-mesh. The density, the spin and orbital moments and the elements' shares have a Gaussian smearing of 0.1 eV. The PAW data and the cutoff, of 561 eV, are the defaults of the DFT code."]}, "run_times": {"this_property": ["r²SCAN single point (14 atoms, 242 k-points, spin-polarised): 56 s on 4 vCPUs (Intel Xeon).", "NumPy and SciPy, dipolar sum over the spin density: 9 s on 4 vCPUs (Intel Xeon).", "r²SCAN single point with force-theorem magnetic anisotropy, continued from the converged state, 3 runs (14 atoms, 242 k-points, spin-polarised): from 1.7 min to 12 min (6,534-point k-mesh for the non-self-consistent bands) on 4 vCPUs (Intel Xeon), summing to 20 min.", "Together these used 83 vCPU-minutes."]}}